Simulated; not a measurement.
{"material": "amorphous SiO₂/largely crystalline HfO₂ with an oxide layer of 75% Sc and 25% Al", "family": "dipole layers between amorphous silica and largely crystalline hafnia", "design": {"dopant": "Sc", "codopant": "Al", "share": 25}, "added_cations_1e14_per_cm2": {"Al": 1.81, "Sc": 5.44}, "method": "Learned potentials made this structure. NEP89 quenched the two films, and PET-MAD relaxed them, and then, with every mass set to 25 u, melted the middle of the stack at 5000 K, held it at 3200 K for 4.5 ps, cooled it to 1400 K in 9 ps and then to 100 K, and relaxed it. r²SCAN at 500 eV (PAW, Γ point, dipole correction) then relaxed it for up to 12 steps, towards 0.12 eV/Å. Atoms tagged 0 stayed where the potentials put them, and those tagged 2 moved as one body. The undoped stacks' and crystalline oxides' values were calculated beforehand in the DFT code, with the same PAW files. A threshold shift is the vacuum step of a blank, which is the same stack with a layer of HfO₂, less this stack's.", "check_against_measurements": "This method missed its check: for six elements, differences between mean shifts were 0.32 V off, where 0.25 was allowed and predicting no change gives 0.44. That supports a large change's direction, and not its size. The other quantities are unchecked. Measured with Al alone, in other stacks: +40 mV for each 10¹⁴/cm² (Suarez-Segovia et al., IEEE Electron Device Letters), and +0.12 V for 0.56 nm of its oxide (Zheng et al., IEEE Transactions on Electron Devices, 2022). Measured with Sc alone, in other stacks: −0.05 V for a whole film of its oxide, with fixed charge taken out (Adachi et al., ECS Transactions 11(4), 157, 2007).", "limits": "There is no silicon channel, gate metal or fixed charge, and the layer was put at the interface by hand. The potentials have no explicit long-range electrostatics. PET-MAD's energies favour large dipoles more than r²SCAN's do, so it probably exaggerates differences between layers. The slab's free faces can set its gap. The melt's height is fixed by an assumed volume for each oxide, which the added thickness mostly repeats.", "note": "This is one small glass. Its step scatters from glass to glass by 0.6 to 1.2 V, depending on the layer, so only the mean of many is a prediction. A state's shares are as the DFT code divides it among the atoms, and another division would give other shares.", "zero_of_the_shifts": "The blank only adds HfO₂ to HfO₂, which should shift nothing, yet its vacuum step lies 0.26 ± 0.05 V from that of the stack with no layer, for an unknown cause. So the zero of these shifts is unsure by about that much, and those from the blank were mostly more negative than the measured ones. This layer's mean shift is negative from the blank and positive from the stack with no layer, so the calculation doesn't show which way it moves a threshold.", "threshold_shift_of_all_cells_V": {"mean": -0.063, "standard_error": 0.067, "cells": 127, "mean_from_the_stack_with_no_layer": 0.198}, "r2SCAN": {"vacuum_step_hafnia_less_silica_eV": -0.987, "slab_gap_eV": 4.427, "highest_filled_state_shares": {"O": 0.95, "Si": 0.0, "Hf": 0.04, "Sc": 0.01, "Al": 0.0}, "lowest_empty_state_shares": {"O": 0.39, "Si": 0.0, "Hf": 0.55, "Sc": 0.06, "Al": 0.0}, "threshold_shift_V": -0.067, "largest_force_left_eV_per_angstrom": 0.057, "dopants": {"Al": {"effective_coordination_number": 3.97, "oxygen_bond_angstrom": 1.772, "share_of_its_oxygens_on_Si": 0.0, "share_of_its_oxygens_on_Hf": 0.86}, "Sc": {"effective_coordination_number": 4.75, "oxygen_bond_angstrom": 2.061, "share_of_its_oxygens_on_Si": 0.25, "share_of_its_oxygens_on_Hf": 0.75}}, "Si_O_Si_bridges": 44, "oxygens_on_one_Si": 8, "O_O_bonds": 0}, "structure_from_the_learned_potentials": {"cell_angstrom": [10.5, 10.5, 29.0], "elements": "O Si O O O Si Si Si Si O O Si O O Si O O Si O O O Si O O O O O Si Si Si O O O O O Si O Si O Si O O O Si Si O O O Si Si O O Si O Si O O O O O O Si O O Si O O O O O O Si Hf O O Hf O Hf O Hf O O Hf O Hf O O O O O Hf Hf Hf O O Hf O O O Hf O Hf O Hf O O O O Hf Hf Hf Hf O Hf O O O Hf O O O O O Hf O Hf O O O O Hf O O O O Hf O O O O O Hf O O O O Sc O O Al Al O O O O O Sc Sc O Sc O Sc O Sc", "tags": "00010110100001111010110111100011010001011100000110011110100001100101011122221121112222111111222122112222111122111222211221212211111221112122221111111111111111111111", "positions_angstrom": [[9.705, 2.914, 5.452], [5.353, 4.503, 6.863], [2.316, 9.972, 5.977], [6.234, 3.66, 10.753], [0.91, 6.389, 7.793], [9.462, 6.457, 12.057], [5.068, 1.596, 14.051], [0.956, 6.766, 6.193], [6.111, 9.111, 14.018], [6.154, 0.969, 8.058], [7.594, 1.298, 5.89], [10.492, 2.656, 8.602], [0.578, 3.699, 7.507], [7.5, 8.716, 10.178], [4.976, 2.732, 11.184], [1.768, 7.407, 10.142], [1.358, 9.853, 10.664], [9.18, 1.547, 6.229], [5.219, 9.895, 10.106], [6.654, 5.392, 6.484], [1.246, 3.084, 11.764], [1.405, 8.364, 11.376], [1.204, 1.643, 8.98], [0.707, 0.301, 14.25], [6.156, 9.103, 12.411], [5.43, 1.921, 12.515], [2.364, 1.756, 16.771], [7.882, 5.614, 7.489], [3.874, 9.891, 6.513], [2.011, 6.292, 8.978], [0.091, 7.636, 12.087], [6.289, 6.281, 10.077], [5.508, 2.968, 6.346], [2.084, 5.262, 12.858], [10.183, 0.298, 5.879], [0.75, 9.684, 6.442], [4.953, 0.424, 5.811], [7.611, 7.195, 9.747], [9.308, 1.839, 7.827], [2.326, 4.414, 11.529], [9.702, 0.445, 10.071], [3.768, 3.709, 11.588], [0.666, 5.363, 5.37], [6.073, 1.426, 6.493], [3.725, 6.947, 6.676], [9.153, 5.271, 6.644], [5.13, 4.514, 8.484], [2.092, 4.957, 9.974], [10.145, 3.455, 11.437], [10.303, 4.247, 6.186], [4.221, 5.457, 6.218], [9.944, 3.491, 9.854], [0.669, 0.121, 9.418], [9.027, 10.233, 12.634], [6.311, 4.733, 9.567], [3.804, 10.355, 8.078], [9.281, 2.234, 12.037], [2.442, 7.147, 5.74], [4.506, 8.368, 6.438], [0.769, 9.697, 8.076], [0.193, 8.203, 5.976], [6.543, 9.726, 10.987], [5.721, 2.484, 15.28], [7.91, 7.113, 8.14], [4.909, 0.551, 9.027], [2.287, 8.658, 12.693], [7.689, 4.542, 8.71], [4.474, 1.824, 9.94], [3.37, 6.848, 8.272], [7.293, 0.669, 11.003], [8.809, 6.539, 10.59], [8.863, 0.745, 11.431], [0.994, 6.554, 23.191], [0.986, 2.552, 21.623], [0.994, 5.078, 21.807], [4.492, 1.3, 23.204], [4.492, 3.976, 17.973], [3.915, 7.842, 16.135], [2.744, 5.404, 23.623], [0.801, 2.454, 19.487], [2.86, 9.178, 19.892], [8.599, 5.901, 18.47], [6.242, 3.964, 22.097], [6.244, 0.152, 23.63], [0.991, 1.297, 23.203], [7.99, 10.331, 21.809], [2.668, 3.809, 19.899], [2.617, 1.344, 19.398], [0.996, 9.6, 18.104], [4.226, 6.515, 17.568], [7.876, 7.686, 19.402], [2.865, 10.486, 17.888], [7.993, 6.553, 23.194], [4.489, 7.801, 21.616], [0.992, 10.332, 21.802], [8.529, 7.019, 15.29], [2.741, 2.594, 23.578], [7.988, 2.554, 21.618], [2.85, 6.653, 19.736], [8.111, 2.543, 19.568], [6.245, 7.843, 23.571], [7.992, 1.302, 23.202], [4.493, 10.328, 21.815], [2.742, 3.962, 22.102], [10.039, 5.727, 15.896], [0.694, 3.163, 14.894], [0.739, 3.979, 17.84], [7.481, 3.236, 17.628], [6.242, 9.215, 22.099], [9.742, 9.218, 22.088], [1.498, 8.909, 14.508], [1.214, 8.011, 19.499], [7.55, 8.839, 14.696], [4.493, 6.548, 23.198], [2.736, 7.846, 23.569], [9.735, 2.598, 23.58], [7.988, 7.803, 21.609], [9.47, 10.349, 18.283], [6.262, 8.887, 19.994], [9.744, 5.409, 23.621], [4.492, 5.077, 21.808], [5.627, 0.124, 14.469], [9.743, 7.849, 23.559], [4.568, 7.743, 19.412], [4.489, 2.55, 21.618], [2.741, 9.214, 22.094], [8.351, 8.711, 17.775], [9.956, 4.889, 12.115], [7.567, 0.822, 18.665], [6.246, 3.367, 19.98], [6.808, 1.524, 16.907], [9.744, 0.154, 23.619], [6.243, 5.402, 23.622], [9.744, 8.787, 19.924], [7.019, 6.134, 16.16], [4.335, 2.616, 19.454], [2.738, 0.152, 23.622], [6.195, 6.465, 19.284], [7.992, 5.081, 21.806], [0.995, 7.803, 21.605], [6.239, 2.595, 23.573], [9.741, 3.966, 22.102], [4.333, 9.044, 17.788], [9.776, 1.116, 19.923], [8.405, 0.64, 16.162], [4.832, 1.382, 17.784], [1.422, 5.28, 14.808], [9.726, 3.724, 19.981], [0.896, 6.554, 18.19], [10.126, 5.464, 17.675], [0.854, 2.674, 16.582], [2.787, 9.586, 15.889], [2.243, 7.122, 15.241], [10.126, 8.488, 15.109], [5.099, 8.03, 14.604], [3.484, 1.899, 14.244], [9.167, 10.174, 14.58], [1.554, 1.934, 13.664], [2.704, 4.527, 16.084], [2.696, 5.261, 18.277], [8.548, 6.575, 13.368], [6.553, 5.188, 17.788], [10.426, 1.626, 17.647], [3.88, 2.955, 16.277]]}, "structure_after_r2SCAN": {"cell_angstrom": [10.5, 10.5, 29.0], "elements": "O Si O O O Si Si Si Si O O Si O O Si O O Si O O O Si O O O O O Si Si Si O O O O O Si O Si O Si O O O Si Si O O O Si Si O O Si O Si O O O O O O Si O O Si O O O O O O Si Hf O O Hf O Hf O Hf O O Hf O Hf O O O O O Hf Hf Hf O O Hf O O O Hf O Hf O Hf O O O O Hf Hf Hf Hf O Hf O O O Hf O O O O O Hf O Hf O O O O Hf O O O O Hf O O O O O Hf O O O O Sc O O Al Al O O O O O Sc Sc O Sc O Sc O Sc", "tags": "00010110100001111010110111100011010001011100000110011110100001100101011122221121112222111111222122112222111122111222211221212211111221112122221111111111111111111111", "positions_angstrom": [[9.705, 2.914, 5.452], [5.353, 4.503, 6.863], [2.316, 9.972, 5.977], [6.198, 3.718, 10.759], [0.91, 6.389, 7.793], [9.507, 6.551, 12.136], [5.221, 1.514, 13.922], [0.956, 6.766, 6.193], [6.325, 9.051, 13.895], [6.154, 0.969, 8.058], [7.594, 1.298, 5.89], [10.492, 2.656, 8.602], [0.578, 3.699, 7.507], [7.478, 8.819, 9.947], [4.979, 2.726, 11.132], [1.755, 7.402, 10.118], [1.386, 9.869, 10.643], [9.18, 1.547, 6.229], [5.191, 9.947, 10.159], [6.654, 5.392, 6.484], [1.229, 3.139, 11.702], [1.479, 8.38, 11.352], [1.204, 1.643, 8.98], [0.901, 0.327, 14.043], [6.392, 9.038, 12.294], [5.505, 1.842, 12.377], [2.62, 1.81, 16.667], [7.882, 5.614, 7.489], [3.874, 9.891, 6.513], [2.011, 6.292, 8.978], [0.202, 7.675, 12.128], [6.315, 6.316, 10.066], [5.508, 2.968, 6.346], [2.132, 5.345, 12.738], [10.183, 0.298, 5.879], [0.75, 9.684, 6.442], [4.953, 0.424, 5.811], [7.624, 7.254, 9.739], [9.308, 1.839, 7.827], [2.345, 4.423, 11.469], [9.718, 0.477, 10.008], [3.728, 3.61, 11.624], [0.666, 5.363, 5.37], [6.073, 1.426, 6.493], [3.725, 6.947, 6.676], [9.153, 5.271, 6.644], [5.13, 4.514, 8.484], [2.141, 4.939, 9.916], [10.125, 3.517, 11.416], [10.303, 4.247, 6.186], [4.221, 5.457, 6.218], [9.943, 3.527, 9.827], [0.686, 0.125, 9.405], [9.074, 10.228, 12.488], [6.312, 4.77, 9.562], [3.804, 10.355, 8.078], [9.267, 2.278, 11.986], [2.442, 7.147, 5.74], [4.506, 8.368, 6.438], [0.769, 9.697, 8.076], [0.193, 8.203, 5.976], [6.604, 9.77, 10.893], [5.945, 2.423, 15.084], [7.91, 7.113, 8.14], [4.909, 0.551, 9.027], [2.475, 8.669, 12.581], [7.689, 4.542, 8.71], [4.459, 1.865, 9.867], [3.37, 6.848, 8.272], [7.322, 0.726, 10.898], [8.791, 6.722, 10.697], [8.878, 0.797, 11.35], [1.31, 6.555, 22.915], [1.302, 2.553, 21.346], [1.31, 5.078, 21.531], [4.808, 1.301, 22.927], [4.796, 3.961, 17.728], [4.161, 7.812, 15.937], [3.06, 5.405, 23.347], [1.126, 2.392, 19.235], [3.179, 9.186, 19.608], [8.875, 5.836, 18.346], [6.558, 3.964, 21.821], [6.56, 0.153, 23.353], [1.306, 1.298, 22.926], [8.306, 10.332, 21.532], [2.982, 3.803, 19.639], [2.939, 1.32, 19.228], [1.294, 9.616, 17.865], [4.494, 6.501, 17.372], [8.167, 7.636, 19.158], [3.217, 10.473, 17.701], [8.309, 6.554, 22.917], [4.805, 7.802, 21.339], [1.308, 10.333, 21.525], [8.727, 7.161, 15.475], [3.057, 2.595, 23.301], [8.303, 2.554, 21.341], [3.134, 6.673, 19.512], [8.441, 2.494, 19.3], [6.561, 7.844, 23.294], [8.308, 1.303, 22.925], [4.809, 10.329, 21.538], [3.058, 3.963, 21.825], [10.255, 5.759, 15.809], [0.937, 3.18, 14.714], [1.022, 3.958, 17.631], [7.761, 3.168, 17.382], [6.558, 9.216, 21.822], [10.057, 9.219, 21.811], [1.718, 8.944, 14.408], [1.5, 8.024, 19.238], [7.731, 8.887, 14.649], [4.809, 6.549, 22.922], [3.052, 7.847, 23.292], [10.051, 2.599, 23.303], [8.304, 7.804, 21.332], [9.759, 10.321, 17.98], [6.584, 8.883, 19.699], [10.059, 5.409, 23.345], [4.808, 5.078, 21.532], [5.747, 0.038, 14.325], [10.059, 7.85, 23.282], [4.874, 7.732, 19.158], [4.805, 2.55, 21.342], [3.057, 9.215, 21.817], [8.718, 8.519, 17.403], [9.936, 4.952, 12.074], [7.86, 0.754, 18.443], [6.567, 3.384, 19.696], [7.056, 1.475, 16.702], [10.06, 0.155, 23.343], [6.558, 5.403, 23.345], [10.009, 8.773, 19.631], [7.192, 6.158, 16.136], [4.637, 2.606, 19.214], [3.054, 0.152, 23.346], [6.47, 6.427, 19.135], [8.308, 5.082, 21.53], [1.31, 7.804, 21.328], [6.555, 2.595, 23.296], [10.056, 3.966, 21.826], [4.681, 9.032, 17.532], [10.098, 1.06, 19.661], [8.67, 0.596, 16.003], [5.101, 1.332, 17.593], [1.562, 5.328, 14.707], [10.045, 3.683, 19.712], [1.156, 6.52, 18.016], [10.39, 5.404, 17.556], [1.1, 2.667, 16.378], [3.071, 9.611, 15.706], [2.439, 7.149, 15.114], [10.375, 8.575, 15.062], [5.329, 7.913, 14.4], [3.651, 1.849, 14.152], [9.385, 10.173, 14.402], [1.755, 1.944, 13.469], [2.95, 4.567, 15.886], [2.962, 5.265, 18.073], [8.72, 6.682, 13.505], [6.744, 5.088, 17.68], [10.645, 1.618, 17.394], [4.1, 2.991, 16.047]]}, "run_times": ["melt and quench of 2 cells with the learned potential PET-MAD, 64 runs (164 atoms): 2,057 to 5,938 s each on 4 vCPUs (AMD EPYC, Intel Xeon).", "r²SCAN relaxation, 128 runs (164 atoms): 103 to 852 s each on 16 vCPUs (AMD EPYC, Intel Xeon).", "HSE06 single point, 4 runs (164 atoms): 403 to 654 s each on 16 vCPUs (AMD EPYC)."]}